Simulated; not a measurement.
{"formula": "CoAuZn6", "space_group": "P4/mmm", "property": "plasma frequency and Fermi velocity", "method": {"name": "r²SCAN", "program": "The DFT code and BoltzTraP2 26.3.1", "known_error": "In our tests on 28 metals, its plasma frequencies missed the measured ones by 13% in the median and were mostly too high, most of all in the magnets Fe and FeSn, at 1.7 and 2.6 times the measured."}, "notes": ["BoltzTraP2 interpolated the bands from 1539 irreducible k-points. The sums over the Fermi surface are at 300 K, without spin–orbit coupling. The plasma frequency is Drude's, unscreened. All electrons are taken to have one mean free path λ, which isn't calculated. Correlations that make electrons heavier are left out.", "These are the figures of the magnetic order that is given, and can change much with that order.", "The remaining notes are on the crystal's structure and ground state.", "r²SCAN puts the magnetic metals Cr, Fe and Co too low in energy beside many of their compounds, so one that has been made can seem unstable, most of all where that element is among its competing phases.", "r²SCAN can give a metal moments that are too large, or that the real one lacks, and can choose the wrong order."], "caution": "The crystal's structure or ground state is in some doubt; see the notes after the results.", "values": {"plasma_frequency_eV": 4.87, "rms_fermi_velocity_1e5_m_per_s": 7.53, "resistivity_times_mean_free_path_1e-16_ohm_m2": 17.9, "lowest_plasma_frequency_eV": 2.71, "highest_plasma_frequency_eV": 5.65, "resistivity_times_mean_free_path_along_best_axis_1e-16_ohm_m2": 14.0, "resistivity_times_mean_free_path_along_worst_axis_1e-16_ohm_m2": 41.0}, "structure": {"cell": {"a": 3.767, "c": 7.787}, "sites": [["Co", "1a", 0, 0, 0], ["Au", "1b", 0, 0, 0.5], ["Zn", "1c", 0.5, 0.5, 0], ["Zn", "1d", 0.5, 0.5, 0.5], ["Zn", "4i", 0, 0.5, 0.2368]], "relaxed_in": "r²SCAN", "starting_structure": "a calculated one from the Alexandria database"}, "ground_state": {"method": "r²SCAN", "program": "dft", "energy_above_hull_meV_per_atom": 65, "magnetic_order": "antiferromagnetic", "kind_of_order_is_decided_in_this_method": false}, "notes_on_the_results": {"notes": ["The plasma frequency is 5.65 eV in the ab plane and 2.71 along c, with a root mean square of 4.87. On their own k-mesh, these sums have 0.22 states per eV and atom at the Fermi level.", "The resistivity times λ is 14.0 × 10⁻¹⁶ Ω m² in the ab plane and 41.0 along c, with a harmonic mean of 17.9.", "The remaining notes are on the crystal's structure and ground state.", "The magnetic order is undecided, since a start with parallel spins from this structure ends lower.", "Relaxed from the crystal's structure, a start with parallel spins ends as low or lower, so the magnetic order is in doubt."]}, "run_times": {"this_property": ["r²SCAN single point with band energies, 11 runs (16 atoms, 392 k-points, spin-polarised): from 34 s (bands at 45 k-points) to 1.9 min (bands at 603 k-points) on 16 vCPUs (AMD EPYC), summing to 13 min.", "BoltzTraP2, band interpolation and Boltzmann transport, 5 runs (16 atoms, 16 bands): from 8 s (45 irreducible k-points) to 32 s (1,539 irreducible k-points) on 4 vCPUs (AMD EPYC), summing to 83 s.", "Together these used 3.5 vCPU-hours."]}}